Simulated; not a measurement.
{"formula": "La2CoPtO6", "space_group": "P2_1/c", "property": "infrared spectrum", "method": {"name": "r²SCAN+U (U = 2.3 eV on Co), from the harmonic vibrations at Γ and the Born charges, with those charges from Berry phases, and with the electronic permittivity in HSE06", "program": "dft", "known_error": "In our tests of r²SCAN on 200 measured infrared and Raman lines of 41 crystals, half of the frequencies were within 1.6% and nine in ten within 7%, soft ones worst, but no intensity was compared with a measurement; none of those tests was on a magnet."}, "notes": ["By symmetry, the optical modes are 12Ag + 12Bg, seen in Raman spectra alone; and 17Au + 16Bu, seen in infrared spectra alone.", "Only a few kinds of bond are examined in naming a mode's motion, so it may also stretch others.", "The lines are at their harmonic, transverse frequencies. Stability away from Γ wasn't calculated. Intensities are areas, averaged over directions and for a mole of the formula as it's written. A relative one has the largest as 100, and is null where symmetry forbids the line. Brackets give the direction of the field that is absorbed. Only the main shares of the kinetic energy are given.", "The values leave out spin–orbit coupling.", "The remaining notes are on the crystal's structure and ground state.", "In our tests on oxides, the gap in r²SCAN with a U missed measured ones by 0.5 eV on average, and was about as often too wide as too narrow.", "r²SCAN+U can choose the wrong magnetic order, or give one to a crystal that really has none."], "caution": "Some of these results are doubtful; see the notes after them.", "structure": {"cell": {"a": 5.576, "b": 5.719, "c": 9.688, "beta": 125.13}, "sites": [["La", "4e", 0.2385, 0.0482, 0.7501], ["Co", "2a", 0, 0, 0], ["Pt", "2d", 0.5, 0, 0.5], ["O", "4e", 0.1611, 0.2022, 0.4543], ["O", "4e", 0.251, 0.7105, 0.4518], ["O", "4e", 0.3403, 0.024, 0.2521]], "relaxed_in": "r²SCAN+U (U = 2.3 eV on Co)", "starting_structure": "a calculated one from the Open Quantum Materials Database"}, "values": {"infrared_active_lines": 33, "strongest_line_cm-1": 538, "its_intensity_km_per_mol": 1077, "total_intensity_km_per_mol": 7323, "highest_polar_longitudinal_frequency_cm-1": 647, "lines": [{"frequency_cm-1": 78, "symmetry": "Au (∥ b)", "relative_intensity": 0, "raman_active": false, "kinetic_energy": "La 76%"}, {"frequency_cm-1": 90, "symmetry": "Ag", "relative_intensity": null, "raman_active": true, "kinetic_energy": "La 93%"}, {"frequency_cm-1": 93, "symmetry": "Bg", "relative_intensity": null, "raman_active": true, "kinetic_energy": "La 96%"}, {"frequency_cm-1": 112, "symmetry": "Au (∥ b)", "relative_intensity": 5, "raman_active": false, "kinetic_energy": "La 66%, Pt 23%"}, {"frequency_cm-1": 118, "symmetry": "Bu (⊥ b)", "relative_intensity": 2, "raman_active": false, "kinetic_energy": "Pt 51%, La 36%"}, {"frequency_cm-1": 128, "symmetry": "Bu (⊥ b)", "relative_intensity": 5, "raman_active": false, "kinetic_energy": "La 36%, Pt 29%, Co 27%"}, {"frequency_cm-1": 129, "symmetry": "Au (∥ b)", "relative_intensity": 4, "raman_active": false, "kinetic_energy": "Pt 39%, La 29%, Co 21%"}, {"frequency_cm-1": 133, "symmetry": "Bu (⊥ b)", "relative_intensity": 33, "raman_active": false, "kinetic_energy": "La 54%, Pt 33%"}, {"frequency_cm-1": 134, "symmetry": "Ag", "relative_intensity": null, "raman_active": true, "kinetic_energy": "La 92%"}, {"frequency_cm-1": 135, "symmetry": "Ag", "relative_intensity": null, "raman_active": true, "kinetic_energy": "La 82%, O 18%"}, {"frequency_cm-1": 141, "symmetry": "Bu (⊥ b)", "relative_intensity": 26, "raman_active": false, "kinetic_energy": "La 54%, Pt 25%"}, {"frequency_cm-1": 143, "symmetry": "Au (∥ b)", "relative_intensity": 20, "raman_active": false, "kinetic_energy": "La 42%, Pt 36%, Co 15%"}, {"frequency_cm-1": 152, "symmetry": "Bg", "relative_intensity": null, "raman_active": true, "kinetic_energy": "La 75%, O 25%"}, {"frequency_cm-1": 153, "symmetry": "Bg", "relative_intensity": null, "raman_active": true, "kinetic_energy": "La 90%"}, {"frequency_cm-1": 153, "symmetry": "Au (∥ b)", "relative_intensity": 3, "raman_active": false, "kinetic_energy": "Pt 74%"}, {"frequency_cm-1": 181, "symmetry": "Bg", "relative_intensity": null, "raman_active": true, "kinetic_energy": "O 80%, La 20%"}, {"frequency_cm-1": 196, "symmetry": "Ag", "relative_intensity": null, "raman_active": true, "kinetic_energy": "O 76%, La 24%"}, {"frequency_cm-1": 205, "symmetry": "Au (∥ b)", "relative_intensity": 4, "raman_active": false, "kinetic_energy": "Co 79%"}, {"frequency_cm-1": 212, "symmetry": "Bg", "relative_intensity": null, "raman_active": true, "kinetic_energy": "O 99%"}, {"frequency_cm-1": 218, "symmetry": "Bu (⊥ b)", "relative_intensity": 8, "raman_active": false, "kinetic_energy": "Co 72%, Pt 16%"}, {"frequency_cm-1": 220, "symmetry": "Bu (⊥ b)", "relative_intensity": 14, "raman_active": false, "kinetic_energy": "Co 81%"}, {"frequency_cm-1": 228, "symmetry": "Au (∥ b)", "relative_intensity": 7, "raman_active": false, "kinetic_energy": "Co 68%"}, {"frequency_cm-1": 235, "symmetry": "Au (∥ b)", "relative_intensity": 1, "raman_active": false, "kinetic_energy": "Co 74%"}, {"frequency_cm-1": 241, "symmetry": "Ag", "relative_intensity": null, "raman_active": true, "kinetic_energy": "O 96%"}, {"frequency_cm-1": 249, "symmetry": "Bu (⊥ b)", "relative_intensity": 6, "raman_active": false, "kinetic_energy": "Co 71%, La 17%"}, {"frequency_cm-1": 258, "symmetry": "Ag", "relative_intensity": null, "raman_active": true, "kinetic_energy": "O 98%"}, {"frequency_cm-1": 269, "symmetry": "Au (∥ b)", "relative_intensity": 0, "raman_active": false, "kinetic_energy": "O 91%"}, {"frequency_cm-1": 280, "symmetry": "Bu (⊥ b)", "relative_intensity": 19, "raman_active": false, "kinetic_energy": "O 86%"}, {"frequency_cm-1": 288, "symmetry": "Bu (⊥ b)", "relative_intensity": 22, "raman_active": false, "kinetic_energy": "O 85%"}, {"frequency_cm-1": 290, "symmetry": "Au (∥ b)", "relative_intensity": 0, "raman_active": false, "kinetic_energy": "O 94%"}, {"frequency_cm-1": 297, "symmetry": "Bg", "relative_intensity": null, "raman_active": true, "kinetic_energy": "O 96%"}, {"frequency_cm-1": 327, "symmetry": "Ag", "relative_intensity": null, "raman_active": true, "kinetic_energy": "O 98%"}, {"frequency_cm-1": 331, "symmetry": "Au (∥ b)", "relative_intensity": 74, "raman_active": false, "kinetic_energy": "O 85%"}, {"frequency_cm-1": 337, "symmetry": "Bu (⊥ b)", "relative_intensity": 1, "raman_active": false, "kinetic_energy": "O 91%"}, {"frequency_cm-1": 358, "symmetry": "Bg", "relative_intensity": null, "raman_active": true, "kinetic_energy": "O 94%"}, {"frequency_cm-1": 370, "symmetry": "Ag", "relative_intensity": null, "raman_active": true, "kinetic_energy": "O 100%"}, {"frequency_cm-1": 376, "symmetry": "Bg", "relative_intensity": null, "raman_active": true, "kinetic_energy": "O 94%"}, {"frequency_cm-1": 380, "symmetry": "Ag", "relative_intensity": null, "raman_active": true, "kinetic_energy": "O 100%"}, {"frequency_cm-1": 387, "symmetry": "Au (∥ b)", "relative_intensity": 0, "raman_active": false, "kinetic_energy": "O 93%"}, {"frequency_cm-1": 404, "symmetry": "Au (∥ b)", "relative_intensity": 0, "raman_active": false, "kinetic_energy": "O 93%"}, {"frequency_cm-1": 404, "symmetry": "Bu (⊥ b)", "relative_intensity": 49, "raman_active": false, "kinetic_energy": "O 91%"}, {"frequency_cm-1": 412, "symmetry": "Bu (⊥ b)", "relative_intensity": 85, "raman_active": false, "kinetic_energy": "O 89%"}, {"frequency_cm-1": 447, "symmetry": "Bg", "relative_intensity": null, "raman_active": true, "kinetic_energy": "O 100%"}, {"frequency_cm-1": 451, "symmetry": "Bu (⊥ b)", "relative_intensity": 3, "raman_active": false, "kinetic_energy": "O 98%"}, {"frequency_cm-1": 452, "symmetry": "Au (∥ b)", "relative_intensity": 7, "raman_active": false, "kinetic_energy": "O 93%"}, {"frequency_cm-1": 536, "symmetry": "Bu (⊥ b)", "relative_intensity": 0, "raman_active": false, "kinetic_energy": "O 90%", "motion": "stretches Pt–O and Co–O"}, {"frequency_cm-1": 538, "symmetry": "Au (∥ b)", "relative_intensity": 100, "raman_active": false, "kinetic_energy": "O 90%", "motion": "stretches Pt–O and Co–O"}, {"frequency_cm-1": 553, "symmetry": "Bu (⊥ b)", "relative_intensity": 77, "raman_active": false, "kinetic_energy": "O 92%", "motion": "stretches Pt–O and Co–O"}, {"frequency_cm-1": 554, "symmetry": "Au (∥ b)", "relative_intensity": 0, "raman_active": false, "kinetic_energy": "O 90%", "motion": "stretches Pt–O and Co–O"}, {"frequency_cm-1": 555, "symmetry": "Bu (⊥ b)", "relative_intensity": 95, "raman_active": false, "kinetic_energy": "O 91%", "motion": "stretches Pt–O and Co–O"}, {"frequency_cm-1": 562, "symmetry": "Ag", "relative_intensity": null, "raman_active": true, "kinetic_energy": "O 100%", "motion": "stretches Pt–O and Co–O"}, {"frequency_cm-1": 564, "symmetry": "Bg", "relative_intensity": null, "raman_active": true, "kinetic_energy": "O 100%", "motion": "stretches Pt–O"}, {"frequency_cm-1": 568, "symmetry": "Ag", "relative_intensity": null, "raman_active": true, "kinetic_energy": "O 100%", "motion": "stretches Pt–O and Co–O"}, {"frequency_cm-1": 572, "symmetry": "Au (∥ b)", "relative_intensity": 6, "raman_active": false, "kinetic_energy": "O 90%", "motion": "stretches Pt–O"}, {"frequency_cm-1": 594, "symmetry": "Bg", "relative_intensity": null, "raman_active": true, "kinetic_energy": "O 99%", "motion": "stretches Pt–O and Co–O"}, {"frequency_cm-1": 616, "symmetry": "Ag", "relative_intensity": null, "raman_active": true, "kinetic_energy": "O 100%", "motion": "stretches Pt–O and Co–O"}, {"frequency_cm-1": 616, "symmetry": "Bg", "relative_intensity": null, "raman_active": true, "kinetic_energy": "O 100%", "motion": "stretches Pt–O and Co–O"}]}, "ground_state": {"method": "r²SCAN+U", "program": "dft", "energy_above_hull_meV_per_atom": 0, "magnetic_order": "antiferromagnetic"}, "notes_on_the_results": {"notes": ["The field's k-mesh was a little too coarse. So HSE06's response is corrected by half of the change that PBEsol+U shows from that mesh to a converged one, since HSE06's electronic permittivity changed by about that share in our tests. Uncorrected, the mean electronic permittivity is 5.37. In our tests HSE06's electronic permittivity was 5% below the measured one in MnO, and 7 to 25% below PBEsol+U's in four oxides.", "The second strongest line, at 555 cm⁻¹, is 95% as strong as the strongest, so a small error could make them change places.", "The Born charges, as means over directions and each element's atoms, are 4.33 for La, 2.53 for Co, 2.49 for Pt and −2.28 for O. A line's dipole needn't follow from the mean Born charges, since their principal values run from −3.25 to −1.56 for O."]}, "run_times": {"this_property": ["r²SCAN+U finite-difference Γ-point phonons with their ground state (40 atoms, 32 k-points, spin-polarised): 3.1 h on 16 vCPUs (AMD EPYC).", "r²SCAN+U single point with Berry-phase polarisation, 31 runs (40 atoms, 45 k-points, spin-polarised): 5.8 to 16 min each on 16 vCPUs, summing to 4.6 h.", "HSE06 single point (40 atoms, 12 k-points, spin-polarised): 25 min on 16 vCPUs (AMD EPYC).", "HSE06 DFPT permittivity and Born charges with their ground state (40 atoms, 12 k-points, spin-polarised): 72 min on 32 vCPUs (AMD EPYC).", "PBEsol+U single point, 2 runs (40 atoms, 16 k-points, spin-polarised): 47 to 95 s each on 4 vCPUs (AMD EPYC).", "PBEsol+U single point (40 atoms, 80 k-points, spin-polarised): 40 s on 16 vCPUs (AMD EPYC).", "PBEsol+U search for the lowest filling of the orbitals (40 atoms, 9 k-points, spin-polarised, light settings): 3.1 min on 4 vCPUs (AMD EPYC).", "PBEsol+U single point with band energies, 3 runs (40 atoms, 80 k-points, spin-polarised): from 48 s (bands at 17 k-points) to 90 s (bands at 61 k-points) on 16 vCPUs (AMD EPYC), summing to 3.5 min.", "PBEsol+U DFPT permittivity and Born charges with their ground state (40 atoms, 12 k-points, spin-polarised): 8.8 min on 16 vCPUs (AMD EPYC).", "PBEsol+U DFPT permittivity and Born charges with their ground state (40 atoms, 32 k-points, 128-point k-mesh for the field's response in a reduced basis, spin-polarised): 12 min on 32 vCPUs (AMD EPYC).", "Together these used 179 vCPU-hours."]}}